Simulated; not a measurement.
{"formula": "La2Pd3PtZn4", "space_group": "P-4m2", "property": "plasma frequency and Fermi velocity", "method": {"name": "r²SCAN", "program": "The DFT code and BoltzTraP2 26.3.1", "known_error": "In our tests on 28 metals, its plasma frequencies missed the measured ones by 13% in the median and were mostly too high, most of all in the magnets Fe and FeSn, at 1.7 and 2.6 times the measured."}, "notes": ["BoltzTraP2 interpolated the bands from 276 irreducible k-points. The sums over the Fermi surface are at 300 K, without spin–orbit coupling. The plasma frequency is Drude's, unscreened. All electrons are taken to have one mean free path λ, which isn't calculated. Correlations that make electrons heavier are left out."], "structure": {"cell": {"a": 4.291, "c": 10.467}, "sites": [["La", "2g", 0, 0.5, 0.2428], ["Pd", "1a", 0, 0, 0], ["Pd", "2g", 0, 0.5, 0.6315], ["Pt", "1b", 0.5, 0.5, 0], ["Zn", "1c", 0.5, 0.5, 0.5], ["Zn", "1d", 0, 0, 0.5], ["Zn", "2g", 0, 0.5, 0.871]], "relaxed_in": "r²SCAN", "starting_structure": "a calculated one from the Alexandria database"}, "values": {"plasma_frequency_eV": 4.25, "rms_fermi_velocity_1e5_m_per_s": 5.28, "resistivity_times_mean_free_path_1e-16_ohm_m2": 15.2, "lowest_plasma_frequency_eV": 3.63, "highest_plasma_frequency_eV": 4.53, "resistivity_times_mean_free_path_along_best_axis_1e-16_ohm_m2": 13.3, "resistivity_times_mean_free_path_along_worst_axis_1e-16_ohm_m2": 21.3}, "ground_state": {"method": "r²SCAN", "program": "dft", "energy_above_hull_meV_per_atom": 45, "magnetic_order": "none"}, "notes_on_the_results": {"notes": ["The plasma frequency is 4.53 eV in the ab plane and 3.63 along c, with a root mean square of 4.25. On their own k-mesh, these sums have 0.48 states per eV and atom at the Fermi level.", "The resistivity times λ is 13.3 × 10⁻¹⁶ Ω m² in the ab plane and 21.3 along c, with a harmonic mean of 15.2."]}, "run_times": {"this_property": ["r²SCAN single point with band energies (10 atoms, 256 k-points, bands at 50 k-points): 28 s on 4 vCPUs (Intel Xeon).", "r²SCAN single point with band energies, 4 runs (10 atoms, 256 k-points): from 13 s (bands at 115 k-points) to 35 s (bands at 320 k-points) on 16 vCPUs (AMD EPYC), summing to 1.7 min.", "BoltzTraP2, band interpolation and Boltzmann transport, 3 runs (10 atoms, 9 bands): from 8 s (276 irreducible k-points) to 10 s (50 irreducible k-points) on 4 vCPUs, summing to 27 s.", "Together these used 30 vCPU-minutes."]}}